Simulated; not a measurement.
{"formula": "Al2SiO5", "space_group": "P-1", "property": "point defect", "of": {"defect": "O vacancy", "site": ["O", "2i", 0.4352, 0.7167, 0.9354]}, "method": {"name": "DD-RSH-CAM supercell at one k-point, with the atoms relaxed from where r²SCAN left them after a search in PBEsol, and corrected for its size, with r²SCAN's changes of energy in a larger supercell of 224 atoms", "program": "VASP 6.6.1, with our DFT code for the band gap and the permittivities, and pydefect 0.10.1 for the correction", "known_error": "Seven anion vacancies' levels were 0.2 eV from measured ones on average; those tests had no larger supercell and no relaxation in the hybrid."}, "notes": ["An element's sites are numbered in the order in which the structure lists them.", "In our tests on nine oxides of Zn, Cd or main-group metals, DD-RSH-CAM's gap was always wider than the measured one, by 0.7 eV on average. So this gap may be too wide, and levels may lie nearer one edge or both than is given.", "The remaining notes are on the crystal's structure and ground state.", "The gap in r²SCAN is typically 20 to 30% too narrow, by our tests."], "caution": "Some of these results are doubtful; see the notes after them.", "values": {"host_band_gap_eV": 9.99, "stable_charges": [2, 1, 0], "further_charges_may_be_stable": true, "transition_levels": [{"charges": "+2/+1", "above_valence_band_eV": 4.35, "below_conduction_band_eV": 5.65}, {"charges": "+1/0", "above_valence_band_eV": 4.93, "below_conduction_band_eV": 5.06}], "capture_of_a_carrier": {"charge_before": 1, "captures": "electron", "zero_phonon_line_eV": 5.06, "relaxation_energy_eV": 1.92, "mean_phonon_energy_meV": 79, "huang_rhys_factor": 24.2, "classical_barrier_to_nonradiative_capture_eV": 1.29, "emission_peak_if_radiative_eV": 3.14, "emission_width_at_300_K_eV": 0.96}}, "structure": {"cell": {"a": 5.572, "b": 7.126, "c": 7.851, "alpha": 74, "beta": 89.98, "gamma": 78.88}, "sites": [["Al", "2i", 0.042, 0.3246, 0.296], ["Al", "2i", 0.1405, 0.9004, 0.3864], ["Al", "2i", 0.3357, 0.1115, 0.083], ["Al", "2i", 0.4504, 0.7028, 0.6988], ["Si", "2i", 0.2065, 0.7037, 0.065], ["Si", "2i", 0.3106, 0.2912, 0.6684], ["O", "2i", 0.0344, 0.2911, 0.0533], ["O", "2i", 0.0711, 0.2823, 0.5547], ["O", "2i", 0.1392, 0.8785, 0.6307], ["O", "2i", 0.1669, 0.8914, 0.1524], ["O", "2i", 0.2558, 0.4983, 0.2309], ["O", "2i", 0.2555, 0.501, 0.7249], ["O", "2i", 0.3192, 0.1223, 0.3151], ["O", "2i", 0.3711, 0.1094, 0.8532], ["O", "2i", 0.4352, 0.7167, 0.9354], ["O", "2i", 0.4549, 0.7249, 0.4546]], "relaxed_in": "r²SCAN", "starting_structure": "a measured one from the Crystallography Open Database"}, "ground_state": {"method": "r²SCAN", "program": "our DFT code", "energy_above_hull_meV_per_atom": 0, "magnetic_order": "none"}, "notes_on_the_results": {"notes": ["Charges from +2 to 0 were calculated, in a supercell of 96 atoms whose images lie 9.6 Å apart. There, at one mean-value k-point, away from Γ, VASP relaxed 29 defect structures with PBEsol, and then, with r²SCAN, the best at each charge that the defect held. A relaxation stops, often at its first step in the second functional, once it is predicted to gain under 4 meV more in the first or 8 meV in the second, and that gain is counted. One that runs out of steps may have up to 50 meV left. The size correction (after Kumagai and Oba) uses a static permittivity of 7.7 to 8.3 by axis. Each of three sites of O had its own search through the charges. The numbers here are for the site O9, on which the defect costs least in r²SCAN, to within 0.1 eV, in mid-gap. Of the ten sites that O has, only three were calculated.", "VASP then relaxed the perfect cell and three of the defect's structures in DD-RSH-CAM, on the same lattice. The perfect cell's atoms moved by up to 0.03 Å, which gained 0.23 eV, and the defect's structures were given the same moves beforehand. The valence-band top is the perfect cell's highest level, moved by r²SCAN's step from its k-point to the true top. The gap of 9.99 eV is DD-RSH-CAM's by our DFT code on r²SCAN's structure, plus the 0.05 eV by which relaxing widened it at the cell's k-point. DD-RSH-CAM's share of exact exchange falls from 100% at short range to 34% at long range, which is the inverse of the crystal's electronic permittivity, and is half way between at 0.3 Å.", "With r²SCAN, VASP also relaxed the states that are stable or nearly so in a larger supercell, of 224 atoms whose images lie 13.2 Å apart, and corrected them likewise. That changed their energies by −0.04 eV at +2, +0.01 eV at +1 and +0.01 eV at 0. DD-RSH-CAM wasn't run in that cell, and its energies at those charges are given the same changes.", "As the Fermi level rises through the gap, the defect's charge seems to go from +2 to +1, then 0. (+2/+1) lies 4.35 eV above the valence-band top and 5.65 eV below the conduction-band bottom. (+1/0) lies 4.93 eV above the valence-band top and 5.06 eV below the conduction-band bottom.", "Counting from the valence-band top, the study from r²SCAN's energies, in HSE06's gap of 7.7 eV, has (+2/+1) at 2.66 eV; (+1/0) at 3.30 eV. That puts (+2/+1) 5.03 eV and (+1/0) 4.40 eV below HSE06's conduction-band bottom.", "At a charge of +2, its nearest Si (at first 1.62 Å away) moves about 0.65 Å outwards, and its 2 nearest Al (at first 1.89 to 1.91 Å away) move about 0.25 Å outwards. At a charge of +1, with one unpaired electron and 49% of the atoms' spin on one Si, its nearest Si (at first 1.62 Å away) moves about 0.1 Å outwards, and its 2 nearest Al (at first 1.89 to 1.91 Å away) move about 0.2 Å outwards. At a charge of 0, its nearest Si (at first 1.62 Å away) moves about 0.2 Å inwards, and its 2 nearest Al (at first 1.89 to 1.91 Å away) move about 0.05 Å outwards.", "The defect's own relaxation in DD-RSH-CAM gained 0.03 eV at +2, 0.02 eV at +1 and 0.01 eV at 0.", "At a charge of +1 the defect can capture an electron from the conduction-band bottom, which frees 5.06 eV. The atoms then move, by 2.3 amu^½ Å in mass-weighted distance, and give 1.92 eV to phonons, so the emission peaks at 3.14 eV. Of that relaxation, 0.45 eV is the correction for the cell's size, mostly for the ions' polarisation beyond it. The motion and its forces are only those within the cell. By the forces that set off that motion, the phonons' mean energy is 79 meV, and so the Huang–Rhys factor is 24. That makes the band 0.92 eV wide at half its height in the cold, and 0.96 eV at 300 K. The two states' parabolas cross 1.3 eV up, which is the classical barrier to capture without light. Any error in DD-RSH-CAM's gap passes into these energies. Stiff modes rule the phonons' mean energy, so the Huang–Rhys factor is a lower bound. This hybrid's light wasn't checked against measurement.", "No run was made at a negative charge, since the search stops where PBEsol shows no level of the defect's own for more electrons, so such a state isn't ruled out.", "The levels on the other sites are only for information, and are from r²SCAN's energies in the first supercell, counted from HSE06's valence-band top. On O6 it costs 0.13 eV more in mid-gap, and has (+2/0) at 3.34 eV; (0/−1) at 7.20 eV; (−1/−2) at 7.36 eV. On O7 it costs 0.45 eV more in mid-gap, and has (+2/+1) at 3.17 eV; (+1/0) at 4.07 eV. Another site is within 0.1 eV of the cheapest somewhere in the gap, and its donor, acceptor and deepest levels may differ from the reported site's by over 0.25 eV, so the real crystal may have both sites' levels.", "The study in r²SCAN has these doubts, which the hybrid hasn't tested. A separate search, for the crystal's doping limits, found this defect lower in the first supercell, with a formation energy at the valence-band top of −4.47 eV at a charge of +2, though perhaps on another site. So a stable charge or a level may be missing or wrong here."]}, "run_times": {"this_property": ["Our DFT code, r²SCAN DFPT permittivity and Born charges with their ground state (32 atoms, 36 k-points, further k-points of its own for the field's response): 20 s on 16 vCPUs (AMD EPYC).", "Our DFT code, RPA@r²SCAN dielectric matrix at one q-point with its ground state (32 atoms, 2 k-points, 1,225 empty bands, 150 eV screening cutoff): 26 s on 16 vCPUs (AMD EPYC).", "Our DFT code, DD-RSH-CAM single point (32 atoms, 24 k-points): 87 s on 16 vCPUs (AMD EPYC).", "Our DFT code, DD-RSH-CAM's screened stand-in single point with band energies (32 atoms, 24 k-points, bands at 5 k-points): 2.0 min on 16 vCPUs (AMD EPYC).", "Our DFT code, r²SCAN single point (32 atoms, 36 k-points): 6 s on 16 vCPUs (AMD EPYC).", "Our DFT code, HSE06 single point with band energies (32 atoms, 24 k-points, bands at 5 k-points): 2.2 min on 16 vCPUs (AMD EPYC).", "Our DFT code, r²SCAN single point with band energies (32 atoms, 72 k-points, bands at 4 k-points): 13 s on 16 vCPUs (AMD EPYC).", "Our DFT code, r²SCAN DFPT Γ-point phonons, permittivity and Born charges with their ground state (32 atoms, 36 k-points, further k-points of its own for the field's response): 88 s on 16 vCPUs (AMD EPYC).", "pydefect, finite-size charge corrections, 37 runs: 2 to 3 s each on 4 vCPUs, summing to 86 s.", "Its runs, timed or not, include those on the perfect crystal, and the semilocal search for the defect's structures."]}}